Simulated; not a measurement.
{"formula": "Rb2CuBr7", "space_group": "I4/mmm", "property": "refractive index and optical absorption", "method": {"name": "r²SCAN+rVV10 by independent particles, moved to HSE06's gap, without excitons, local fields, phonons or spin–orbit coupling", "program": "dft", "known_error": "In our tests on 54 crystals with direct gaps over 1.2 eV, it missed the refractive index measured below the gap by 3% on average, while Abbe numbers were about a quarter too high, and absorption near the edge was often only half the measured."}, "notes": ["Local fields, which are strong in a molecule or a molecular ion, would lower the index most along its bonds, and can halve the birefringence.", "The onsets share the error of HSE06's gap. In our tests on 80 compounds of Cu or Ag, HSE06 missed the measured gap by 0.35 eV on average, and was usually too narrow.", "Coordinates of k are in the reciprocal axes of the conventional cell.", "The remaining notes are on the crystal's structure and ground state.", "r²SCAN+rVV10 puts Cu's and Ag's filled d levels too high, so such a compound's gap is typically 1 to 2 eV too narrow, and can close."], "values": {"refractive_index_at_long_wavelengths": 2.86, "electronic_permittivity": 8.2, "refractive_index_at_589_nm": 1.67, "refractive_index_at_589_nm_by_polarisation": {"across c": 0.95, "along c": 3.12}, "birefringence_at_long_wavelengths": 0.457, "birefringence_at_589_nm": 2.174, "abbe_number": null, "onset_of_direct_absorption_at_1_per_μm_eV": 1.11, "onset_above_band_gap_eV": 0.0, "onset_of_direct_absorption_at_10_per_μm_eV": 1.18, "direct_absorption_at_589_nm_per_μm": 30, "efficiency_of_an_ideal_solar_cell_0.5_μm_thick_by_direct_absorption_percent": 32.8}, "structure": {"cell": {"a": 7.74, "c": 10.927}, "sites": [["Rb", "4d", 0, 0.5, 0.25], ["Cu", "2a", 0, 0, 0], ["Br", "2b", 0, 0, 0.5], ["Br", "4e", 0, 0, 0.2677], ["Br", "8h", 0.214, 0.214, 0]], "relaxed_in": "r²SCAN+rVV10", "starting_structure": "a calculated one from the Alexandria database"}, "ground_state": {"method": "r²SCAN+rVV10", "program": "dft", "energy_above_hull_meV_per_atom": 45, "magnetic_order": "none"}, "notes_on_the_results": {"notes": ["Every transition is moved up by 0.51 eV, which makes the least direct gap 1.11 eV, as in HSE06. That is also its band gap, to within 0.02 eV.", "The transition across r²SCAN+rVV10's least direct gap, at a point near k = (0.5, 0.5, 0.44), is allowed: its Kane energy 2|p|²/m is 2.31 eV, as a mean over polarisations (3.5 across c and 0.00 along c). That is summed over the 2 transitions within about 0.03 eV of the lowest.", "Some polarisation reaches 1 per μm at 1.11 eV, and at 2.05 eV all of them do, a spread of 0.95 eV. By axis, it is first reached at 1.11 eV across c and 2.05 eV along c.", "Up to 8 eV, the mean ε₂, smoothed by 0.1 eV, has peaks of 13 at 1.5 eV, 9.0 at 3.2 eV, 0.48 at 4.7 eV and 0.54 at 5.3 eV.", "Light of 589 nm lies above the direct gap, so the index there is the real part of a complex one, which we haven't tested and which can change fast with the wavelength. The mean index doesn't rise from 656 nm to 486, where it is 2.17 and 1.79, so it has no Abbe number.", "The mean indices, the absorption, its onsets and the efficiency are from n and k averaged over the three principal polarisations, whose permittivities are the eigenvalues of the complex tensor. The electronic permittivity is the mean of those eigenvalues in the static limit, and so needn't be the mean index squared. At 589 nm the three polarisations have indices of 0.95, 0.95 and 3.12, and coefficients 4πk/λ of 44, 44 and 1.2 per μm. Where the polarisations differ much, a real film or powder can be far from their mean, depending on its grains' size and orientation. Strong transitions at lower photon energies push at least one polarisation's ε₁ near or below zero there. Local fields and those transitions' lifetimes would move and weaken that resonance, so the values at this wavelength are only rough.", "Sunlight (AM1.5G) offers 44.2 mA/cm² above the band gap of 1.10 eV, of which a film 500 nm thick on a mirror, with no reflection at its front, absorbs 44.1. With only the radiative loss of a perfect absorber with that gap, a film's efficiency would be 32.8%.", "At photon energies where a polarisation has a negative ε₁ and an ε₂ under 0.05, it reflects light and hardly absorbs it, so its k counts as zero in the absorption, the onsets and the efficiency."]}, "run_times": {"this_property": ["HSE06 single point with band energies (10 atoms, 75 k-points, bands at 8 k-points): 12 s on 16 vCPUs (AMD EPYC 9R45).", "r²SCAN+rVV10 single point with independent-particle optics (10 atoms, 5×5×5 k-mesh, 100 bands, k·p interpolation between the k-points): 43 s on 4 vCPUs (Intel Xeon).", "r²SCAN+rVV10 single point with independent-particle optics (10 atoms, 5×5×5 k-mesh, 1 k-point for the optics, 17 empty bands): 30 s on 4 vCPUs (Intel Xeon).", "Together these used 8.1 vCPU-minutes."]}}